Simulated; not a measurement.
{"formula": "MgO", "space_group": "Fm-3m", "property": "point defect", "of": {"defect": "Ni on Mg's site"}, "method": {"name": "DD-RSH-CAM supercell at one k-point, with the atoms relaxed from where r²SCAN left them after a search in PBEsol, and corrected for its size", "program": "VASP 6.6.1, with our DFT code for the band gap and the permittivities, and pydefect 0.10.1 for the correction", "known_error": "Only four levels of V to Ni in semiconductors were checked, which were 0.5 eV from measured ones on average and up to 1.2; those tests had no relaxation in the hybrid. This method failed a later check on 3d metals on a host atom's site, though it would have passed without the cases in Ge. It missed 4 of 13 measured levels, and we allowed at most a fifth. With each missed one put at a band edge, it was off by 27% of the gap on average, and a guess of mid-gap by 28%. That leaves out 32 more, which it hadn't settled or hadn't been run for. Of the 8 in hosts other than Ge it missed 1, and was off by 19%, against that guess's 23%."}, "notes": ["VASP then relaxed the perfect cell and five of the defect's structures in DD-RSH-CAM, on the same lattice. The perfect cell's atoms hardly moved. The valence-band top is the perfect cell's highest level, moved by r²SCAN's step from its k-point to the true top, and the gap of 8.6 eV is DD-RSH-CAM's by our DFT code. DD-RSH-CAM's share of exact exchange falls from 100% at short range to 33% at long range, which is the inverse of the crystal's electronic permittivity, and is half way between at 0.3 Å.", "An electron that might trap itself beside it wasn't sought. Only the nearest neighbours are listed, so longer bonds may be left out.", "The remaining notes are on the crystal's structure and ground state.", "The gap in r²SCAN is typically 20 to 30% too narrow, by our tests."], "caution": "Some of these results are doubtful; see the notes after them.", "values": {"stable_charges": null, "transition_levels": null}, "structure": {"cell": {"a": 4.204}, "sites": [["Mg", "4a", 0, 0, 0], ["O", "4b", 0.5, 0.5, 0.5]], "relaxed_in": "r²SCAN", "starting_structure": "a measured one from the Crystallography Open Database"}, "ground_state": {"method": "r²SCAN", "program": "our DFT code", "energy_above_hull_meV_per_atom": 0, "magnetic_order": "none"}, "notes_on_the_results": {"notes": ["Charges from +2 to −2 were calculated, in a supercell of 78 atoms whose images lie 9.9 Å apart. There, at one mean-value k-point, away from Γ, VASP relaxed 22 defect structures with PBEsol, and then, with r²SCAN, the best at each charge that the defect held. A relaxation stops, often at its first step in the second functional, once it is predicted to gain under 4 meV more in the first or 8 meV in the second, and that gain is counted. One that runs out of steps may have up to 50 meV left. The size correction (after Kumagai and Oba) uses a static permittivity of 9.8.", "The defect's levels aren't settled, since at a charge of −2 a run didn't finish or didn't settle. The study goes on without counting those runs of the defect, so none of the numbers below is settled.", "As the Fermi level rises through the gap, the defect's charge goes from +2 to +1, then 0, then −1. (+2/+1) lies 0.35 eV above the valence-band top and 8.22 eV below the conduction-band bottom. (+1/0) lies 1.19 eV above the valence-band top and 7.38 eV below the conduction-band bottom. (0/−1) lies 8.03 eV above the valence-band top and 0.54 eV below the conduction-band bottom.", "Counting from the valence-band top, the study from r²SCAN's energies, in HSE06's gap of 6.5 eV, has (+2/+1) at 1.01 eV; (+1/0) at 1.48 eV; (0/−1) at 5.67 eV. That puts (+2/+1) 5.53 eV, (+1/0) 5.06 eV and (0/−1) 0.87 eV below HSE06's conduction-band bottom.", "At a charge of 0, with two unpaired electrons and 92% of the atoms' spin on one Ni, it has 6 O at 2.11 Å, where Mg had 6 O at 2.10 Å. At a charge of −1, with one unpaired electron and 96% of the atoms' spin on one Ni, it has 6 O at 2.17 to 2.26 Å, where Mg had 6 O at 2.10 Å. At a charge of +1, with one unpaired electron and 68% of the atoms' spin on one Ni, it has 6 O at 1.95 to 2.13 Å, where Mg had 6 O at 2.10 Å. At a charge of +2, it has 6 O at 1.89 Å, where Mg had 6 O at 2.10 Å.", "The defect's own relaxation in DD-RSH-CAM gained 0.16 eV at +2, 0.02 eV at +1, 0.01 eV at 0, 0.02 eV at −1 and 0.15 eV at −2.", "At a charge of +1 the defect can capture an electron from the conduction-band bottom, which frees 7.38 eV. Its luminescence isn't settled, since its levels aren't, so these numbers are only for information. The atoms then move, by 1.5 amu^½ Å in mass-weighted distance, and give 1.46 eV to phonons, so the emission peaks at 5.92 eV. Of that relaxation, 0.52 eV is the correction for the cell's size, mostly for the ions' polarisation beyond it. The motion and its forces are only those within the cell. By the forces that set off that motion, the phonons' mean energy is 73 meV, and so the Huang–Rhys factor is 20. That makes the band 0.77 eV wide at half its height in the cold, and 0.82 eV at 300 K. The two states' parabolas cross 6.0 eV up, which is the classical barrier to capture without light. Any error in DD-RSH-CAM's gap passes into these energies.", "At a charge of −2 at least one starting structure didn't settle, or rearranged the whole cell, and is left out. Where Ni has a partly filled d or f shell, its levels are less sure, since its starting structures and spins come from semilocal functionals, and a hybrid too can misplace such a shell.", "No functional gave this defect settled charges or levels, so there are none to compare.", "Across a series of dopants on Mg's site in this crystal, r²SCAN and HSE06 mostly agree on the trend of the levels that both give as values. Among 6 dopants, 26 pairs of those levels have the same charges and lie at least 5% of the gap apart in some functional, and both put 25 of these pairs in the same order. That leaves out any level that one of them doesn't settle, on which they may agree less. On whether a dopant can turn positive, negative, both or neither anywhere in the gap, they agree for 7 of the 9 whose stable charges both give. DD-RSH-CAM has too few of those levels to be compared.", "The remaining notes are on the crystal's structure and ground state.", "Learned potentials relaxed some other structures of this formula and put them higher, and DFT didn't calculate them, so one may still be lower."]}, "run_times": {"this_property": ["Our DFT code, r²SCAN DFPT permittivity and Born charges with their ground state (2 atoms, 8×8×8 k-mesh, further k-points of its own for the field's response): 7 s on 4 vCPUs (Intel Xeon).", "Our DFT code, RPA@r²SCAN dielectric matrix at one q-point with its ground state (2 atoms, 3×3×3 k-mesh, 167 empty bands, 150 eV screening cutoff): 1 s on 4 vCPUs (Intel Xeon).", "Our DFT code, DD-RSH-CAM single point (2 atoms, 7×7×7 k-mesh): 2 s on 16 vCPUs (Intel Xeon).", "Our DFT code, r²SCAN single point (2 atoms, 8×8×8 k-mesh): 4 s on 4 vCPUs (Intel Xeon).", "Our DFT code, HSE06 single point (2 atoms, 7×7×7 k-mesh): 2 s on 16 vCPUs (Intel Xeon).", "Our DFT code, r²SCAN single point with band energies (2 atoms, 10×10×10 k-mesh, bands at 4 k-points): 6 s on 4 vCPUs (Intel Xeon).", "Our DFT code, r²SCAN DFPT Γ-point phonons, permittivity and Born charges with their ground state (2 atoms, 8×8×8 k-mesh, further k-points of its own for the field's response): 7 s on 4 vCPUs (Intel Xeon).", "pydefect, finite-size charge corrections, 25 runs: 2 to 4 s each on 4 vCPUs, summing to 57 s.", "Its runs, timed or not, include those on the perfect crystal, and the semilocal search for the defect's structures."]}}